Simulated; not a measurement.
{"formula": "Sc2Ni3B6", "space_group": "Cmmm", "property": "orbital make-up of the electronic states", "method": {"name": "r²SCAN, with Löwdin's projections of the states", "program": "our DFT code", "known_error": "In our tests on 61 crystals, our DFT code and VASP agreed within 0.05 eV on a centre and 1 point on a share nine times in ten, but another choice of orbitals often changes a share by 10 to 60% of itself, and typically moves a centre by 0.1 eV, or by 0.3 for an early metal's d and 0.7 for a metal's p."}, "notes": ["Our DFT code projects the states on free atoms' orbitals, made orthogonal by Löwdin's method, and our own script averages over energy, so counts and shares are approximate.", "A shell's centre is the mean energy of the middle 80% of its filled states, over all its element's atoms, and its marks are the means around their 10% and 90% points. Its count includes its share of the bonds, so a formally empty shell has one too.", "Energies are from the Fermi level, and states are counted down to −12 eV, or −17 for Sc 3d and B 2p. A shell may have gaps between its marks, so its centre is a mean and needn't be a level. Weight in a distant band can pull a mark far out, and the centre too.", "Densities of states are of both spins, and are converged to about 5%, except beside narrow peaks and in dips. Those at the Fermi level are averaged over about 0.1 eV, so beside a steep edge they take in its tail.", "The rest of the states lies in shells that aren't named, such as most elements' outer s, or in no orbital, as between the atoms. Most metals' empty p shells aren't projected on, so their neighbours' counts and shares take in part of that weight.", "The d shell of Sc is wide enough to take in part of the neighbours' states, so its weight in the filled states and at the Fermi level can be too high."], "structure": {"cell": {"a": 7.477, "b": 8.464, "c": 3.331}, "sites": [["Sc", "4i", 0, 0.222, 0], ["Ni", "2c", 0.5, 0, 0.5], ["Ni", "4g", 0.2734, 0, 0], ["B", "4h", 0.1117, 0, 0.5], ["B", "8q", 0.2317, 0.3482, 0.5]], "relaxed_in": "r²SCAN", "starting_structure": "a calculated one, made by putting other elements into a structure from the Materials Project or the Crystallography Open Database and relaxing it with the learned potential PET-OMat"}, "values": {"filled_shells": {"Sc 3d": {"electrons_per_atom": 1.8, "centre_eV": -3.16, "lower_mark_eV": -8.0, "upper_mark_eV": -0.5}, "Ni 3d": {"electrons_per_atom": 8.7, "centre_eV": -2.79, "lower_mark_eV": -4.7, "upper_mark_eV": -1.2}, "B 2p": {"electrons_per_atom": 2.7, "centre_eV": -4.59, "lower_mark_eV": -9.3, "upper_mark_eV": -1.3}}, "states_at_the_fermi_level_per_eV_per_atom": 0.4, "mean_states_per_eV_per_atom_in_ranges_from_the_fermi_level": {"−1.5 to 0 eV": 0.43, "−0.3 to 0 eV": 0.3, "0 to 0.3 eV": 0.4, "0 to 1.5 eV": 0.34}, "shares_at_the_fermi_level_percent": {"Ni 3d": 45, "Sc 3d": 26, "B 2p": 24, "the rest": 5}, "states_at_the_fermi_level_per_eV_per_atom_of_its_element": {"Sc 3d": 0.57, "Ni 3d": 0.66, "B 2p": 0.18}}, "ground_state": {"method": "r²SCAN", "program": "our DFT code", "energy_above_hull_meV_per_atom": 10, "magnetic_order": "none"}, "notes_on_the_results": {"notes": ["Within 1.5 eV of the Fermi level the density of states, per eV and atom and averaged over about 0.1 eV, is highest (0.83) at −1.35 eV. Within 1.5 eV of the Fermi level it is lowest (0.20) at the upper end of that range."]}, "run_times": {"this_property": ["Our DFT code, r²SCAN single point with density of states (11 atoms, 539 k-points, 2,880-point k-mesh for the density of states): 21 s on 16 vCPUs (AMD EPYC)."]}}